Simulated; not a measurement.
{"formula": "Sr5Ge2N6", "space_group": "C2/c", "property": "dielectric response", "method": {"name": "r²SCAN perturbation theory, at 0 K", "program": "dft", "known_error": "In our tests against measurements, in r²SCAN, electronic permittivities of main-group and closed-shell compounds were typically 4% too high (65 crystals), and static ones from 20 to 40 were 16% off (20, mostly measured at room temperature)."}, "notes": ["The indices and the reflectance, at normal incidence, hold well below the gap and above the vibrations, and the polarisability is by Clausius and Mossotti's relation. A single permittivity is a mean over directions, and the single index and the reflectance follow from the mean electronic permittivity. The principal indices are listed lowest first, and the birefringence is their spread.", "Tensors have x along a and y in the plane of a and b, and a Born tensor is that of the atom at its site's listed position, with a row for each direction of the field. An element's sites are numbered in the structure's order.", "The listed frequencies are harmonic, at Γ and transverse, with each degenerate set given once. Stability away from Γ wasn't calculated.", "The remaining notes are on the crystal's structure and ground state.", "The gap in r²SCAN is typically 20 to 30% too narrow, by our tests."], "values": {"static_permittivity": 24.7, "electronic_permittivity": 5.21, "ionic_permittivity": 19.5, "refractive_index": 2.28, "principal_refractive_indices": [2.271, 2.286, 2.29], "birefringence": 0.019, "reflectance_below_the_gap": 0.153, "electronic_polarisability_Å3_per_formula_unit": 31.7, "static_permittivity_tensor": [[33.1, 0, 7.9], [0, 19.6, 0], [7.9, 0, 21.3]], "electronic_permittivity_tensor": [[5.22, 0, -0.01], [0, 5.24, 0], [-0.01, 0, 5.16]], "born_charges_e": [{"site": "Sr1", "mean": 2.45, "tensor": [[2.41, 0, -0.13], [0, 2.05, 0], [0, 0, 2.9]]}, {"site": "Sr2", "mean": 2.39, "tensor": [[2.47, -0.1, -0.1], [-0.14, 2.74, -0.2], [-0.04, -0.19, 1.96]]}, {"site": "Sr3", "mean": 2.33, "tensor": [[2.28, -0.35, 0.13], [-0.37, 2.0, 0.41], [-0.08, 0.33, 2.7]]}, {"site": "Ge", "mean": 2.54, "tensor": [[2.73, -0.07, -0.01], [0.04, 2.24, -0.73], [-0.06, -0.87, 2.64]]}, {"site": "N1", "mean": -2.85, "tensor": [[-3.31, 0.52, -0.44], [0.4, -2.48, 0.2], [-0.39, 0.26, -2.77]]}, {"site": "N2", "mean": -2.85, "tensor": [[-3.11, -0.36, 0.48], [-0.39, -2.53, 0.3], [0.51, 0.32, -2.9]]}, {"site": "N3", "mean": -2.78, "tensor": [[-2.26, -0.05, 0.01], [-0.12, -2.98, 0.02], [0.06, 0.29, -3.09]]}], "infrared_active_frequencies_cm-1": [42, 47, 63, 69, 91, 104, 112, 130, 133, 139, 151, 163, 171, 175, 184, 201, 207, 223, 263, 264, 334, 348, 349, 362, 373, 388, 392, 405, 465, 465, 565, 629, 638, 656, 699, 718], "permittivity_that_each_adds": [1.39, 3.54, 3.76, 2.38, 0.63, 0.17, 0.12, 0.31, 0.36, 0.0, 0.18, 0.33, 0.94, 0.42, 0.1, 0.18, 0.42, 0.76, 0.0, 0.1, 0.02, 0.71, 0.01, 0.65, 0.25, 0.0, 0.39, 0.02, 0.47, 0.02, 0.37, 0.0, 0.28, 0.0, 0.15, 0.03], "other_optical_frequencies_cm-1": [53, 66, 67, 81, 101, 105, 108, 122, 125, 136, 143, 159, 165, 172, 178, 188, 206, 217, 220, 224, 227, 292, 300, 320, 321, 336, 339, 349, 362, 419, 443, 502, 502, 586, 590, 644, 654, 718, 720], "highest_polar_longitudinal_frequency_cm-1": 757}, "structure": {"cell": {"a": 10.381, "b": 6.556, "c": 13.561, "beta": 100.17}, "sites": [["Sr", "4e", 0, 0.1215, 0.25], ["Sr", "8f", 0.0581, 0.2344, 0.9968], ["Sr", "8f", 0.1553, 0.4122, 0.7155], ["Ge", "8f", 0.223, 0.3746, 0.4239], ["N", "8f", 0.0564, 0.4613, 0.373], ["N", "8f", 0.1484, 0.0435, 0.6483], ["N", "8f", 0.2169, 0.0744, 0.4364]], "relaxed_in": "r²SCAN", "starting_structure": "a calculated one from the Materials Project"}, "ground_state": {"method": "r²SCAN", "program": "dft", "energy_above_hull_meV_per_atom": 0, "magnetic_order": "none"}, "notes_on_the_results": {"notes": ["Of the 19.5 that the ions add to the mean permittivity, 3.76 comes from the vibration at 63 cm⁻¹ (kinetic energy 83% Sr), 3.54 from that at 47 cm⁻¹ (88% Sr) and 2.38 from that at 69 cm⁻¹ (59% Sr, 24% Ge and 17% N). The lowest vibration that adds 0.1 or more is at 42 cm⁻¹ (92% Sr), and adds 1.39. The polar vibrations' mean frequency, weighted by what each adds and taken over inverse squares, is 69 cm⁻¹.", "The lowest optical vibration's kinetic energy is 92% Sr, and the highest one's 94% N.", "The structure's symmetry forbids piezoelectricity."]}, "run_times": {"this_property": ["r²SCAN DFPT Γ-point phonons, permittivity and Born charges with their ground state (26 atoms, 32 k-points, further k-points of its own for the field's response): 2.4 min on 16 vCPUs (AMD EPYC).", "r²SCAN DFPT Γ-point phonons with their ground state (26 atoms, 147 k-points): 4.1 min on 16 vCPUs (AMD EPYC).", "Together these used 1.7 vCPU-hours."]}}